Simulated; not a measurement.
{"formula": "C14H14O4", "space_group": "P-1", "property": "relaxed structure and formation energy", "method": {"name": "r²SCAN+rVV10", "program": "dft", "known_error": "On molecular and organic crystals with hydrogen in our tests, none with a Hubbard U, it put 14 formation energies 0.1 eV per atom below their measured enthalpies, and made volumes 5% too small, on average. Its competing phases and elements may have used any of our builds. Put on one zero, their energies agreed within 0.13 meV per atom in nine of ten, but about one magnetic run in fifty ended in another state."}, "notes": ["The hull is built from a list of measured and predicted phases of these elements, in the same method. Most of those were relaxed by a learned potential and then loosely by DFT, which in a few left the potential's cell as it was.", "The formation energy leaves out zero-point energy, which matters with so much hydrogen.", "The cohesive energy is relative to free atoms, and not to free molecules.", "An organic compound can lie far above the hull and still keep, since its bonds change only over high barriers.", "The groups are judged by their atoms' distances, and leave out bonds to metals.", "A label such as C1 counts that element's sites, in the structure's order.", "The formation energy is relative to graphite, H₂ molecules and O₂ molecules.", "Our list of phases has no other structure of this formula, so none was compared.", "In a crystal of molecules, the gap in r²SCAN+rVV10 was typically 35 to 45% narrower than by G₀W₀ in our tests."], "structure": {"cell": {"a": 6.669, "b": 7.405, "c": 10.99, "alpha": 83.33, "beta": 84.52, "gamma": 79.17}, "sites": [["C", "2i", 0.1217, 0.2651, 0.2424], ["C", "2i", 0.1626, 0.9059, 0.3941], ["C", "2i", 0.1787, 0.1439, 0.1395], ["C", "2i", 0.187, 0.2317, 0.0228], ["C", "2i", 0.226, 0.8324, 0.2728], ["C", "2i", 0.2271, 0.9448, 0.1565], ["C", "2i", 0.2401, 0.1371, 0.9161], ["C", "2i", 0.2484, 0.235, 0.7989], ["C", "2i", 0.2655, 0.4163, 0.5632], ["C", "2i", 0.2819, 0.8483, 0.05], ["C", "2i", 0.2877, 0.9409, 0.9301], ["C", "2i", 0.3051, 0.1385, 0.6968], ["C", "2i", 0.3425, 0.8463, 0.8224], ["C", "2i", 0.3512, 0.9444, 0.7081], ["H", "2i", -0.0189, 0.2398, 0.2955], ["H", "2i", 0.0075, 0.9848, 0.3944], ["H", "2i", 0.097, 0.4092, 0.2042], ["H", "2i", 0.1051, 0.4588, 0.5958], ["H", "2i", 0.1532, 0.3815, 0.0105], ["H", "2i", 0.1674, 0.7887, 0.4642], ["H", "2i", 0.2422, 0.2468, 0.3057], ["H", "2i", 0.2169, 0.3843, 0.7913], ["H", "2i", 0.2624, 0.9964, 0.4163], ["H", "2i", 0.2864, 0.4551, 0.4649], ["H", "2i", 0.3198, 0.6277, 0.1597], ["H", "2i", 0.3631, 0.4814, 0.6126], ["H", "2i", 0.382, 0.6124, 0.9145], ["H", "2i", 0.3962, 0.872, 0.6267], ["O", "2i", 0.278, 0.6584, 0.2772], ["O", "2i", 0.3218, 0.2195, 0.5802], ["O", "2i", 0.3306, 0.6648, 0.0616], ["O", "2i", 0.387, 0.6608, 0.8275]], "relaxed_in": "r²SCAN+rVV10", "before_relaxation": {"source": "a measured one from the Crystallography Open Database", "space_group": "P-1", "cell": {"a": 6.993, "b": 7.543, "c": 11.058, "alpha": 83.53, "beta": 85.17, "gamma": 79.02}, "sites": [["C", "2i", 0.1199, 0.2595, 0.2361], ["C", "2i", 0.1659, 0.9031, 0.389], ["C", "2i", 0.18, 0.1392, 0.1342], ["C", "2i", 0.1907, 0.2227, 0.0196], ["C", "2i", 0.2231, 0.8326, 0.2684], ["C", "2i", 0.2268, 0.942, 0.1518], ["C", "2i", 0.2456, 0.1311, 0.9134], ["C", "2i", 0.2545, 0.2267, 0.7971], ["C", "2i", 0.2712, 0.4049, 0.561], ["C", "2i", 0.2825, 0.8488, 0.0469], ["C", "2i", 0.2919, 0.9382, 0.9273], ["C", "2i", 0.3092, 0.133, 0.6972], ["C", "2i", 0.3472, 0.8471, 0.8204], ["C", "2i", 0.3552, 0.9441, 0.7086], ["H", "2i", 0.0027, 0.2307, 0.2789], ["H", "2i", 0.0338, 0.9683, 0.3893], ["H", "2i", 0.0965, 0.3843, 0.2028], ["H", "2i", 0.1378, 0.4427, 0.5896], ["H", "2i", 0.16, 0.3488, 0.0099], ["H", "2i", 0.1757, 0.8036, 0.4518], ["H", "2i", 0.2221, 0.2402, 0.2915], ["H", "2i", 0.2235, 0.3528, 0.7882], ["H", "2i", 0.2512, 0.9831, 0.4037], ["H", "2i", 0.2869, 0.4431, 0.4755], ["H", "2i", 0.3164, 0.628, 0.1282], ["H", "2i", 0.3544, 0.4588, 0.6049], ["H", "2i", 0.3856, 0.6193, 0.8954], ["H", "2i", 0.3918, 0.8833, 0.6393], ["O", "2i", 0.2702, 0.6624, 0.2736], ["O", "2i", 0.3227, 0.2118, 0.5803], ["O", "2i", 0.3292, 0.6679, 0.0564], ["O", "2i", 0.3927, 0.6637, 0.8244]]}}, "values": {"formation_energy_eV_per_atom": -0.286, "energy_above_hull_meV_per_atom": 174, "cohesive_energy_eV_per_atom": 5.04, "band_gap_eV": 2.31, "gap_is_direct": true, "least_direct_gap_eV": 2.31, "density_g_per_cm3": 1.55, "volume_Å3_per_atom": 8.25, "magnetic_order": "none", "covalent_groups_of_non_metals_per_formula_unit": {"C14H14O4": 1}, "dimensions_of_bonding": 0, "is_polar": false, "nearest_neighbours_Å": {"H–O": 0.98, "C–H": 1.08, "C–O": 1.27, "C–C": 1.37}, "neighbours": {"C1 and C2": "3 H at 1.09 Å and 1 C at 1.49 to 1.50 Å", "C3, C6, C7 and C11": "3 C at 1.37 to 1.50 Å", "C4, C8 and C14": "1 H at 1.08 to 1.09 Å and 2 C at 1.37 to 1.42 Å (C–C–C 119 to 123°)", "C5, C10, C12 and C13": "1 O at 1.27 to 1.35 Å and 2 C at 1.38 to 1.49 Å", "C9": "3 H at 1.09 Å and 1 O at 1.43 Å", "H1, H2, H3, H4, H5, H6, H7, H8, H9, H10, H12 and H14": "1 C at 1.08 to 1.09 Å", "H11": "2 O at 1.08 and 1.33 Å (156° apart)", "H13": "1 O at 0.98 Å, facing 1 O at 1.69 Å (O–H···O 146°)", "O1": "1 C at 1.27 Å and 1 H at 1.33 Å", "O2": "2 C at 1.35 and 1.43 Å (117° apart)", "O3 and O4": "1 H at 0.98 to 1.08 Å and 1 C at 1.33 to 1.34 Å"}, "lowest_mixture_of_other_formulas": [{"formula": "C", "share_of_atoms": 0.391}, {"formula": "H2O", "space_group": "R-3", "share_of_atoms": 0.375, "formation_energy_eV_per_atom": -1.067, "structure_is_from": "the Materials Project"}, {"formula": "CH4", "space_group": "I-43m", "share_of_atoms": 0.234, "formation_energy_eV_per_atom": -0.258, "structure_is_from": "the Materials Project"}], "energy_above_that_mixture_meV_per_atom": 174}, "measured": ["Measured at an unlisted temperature: a = 6.993 Å, b = 7.543 Å, c = 11.058 Å, α = 83.53°, β = 85.17° and γ = 79.02° (Ismail et al., Acta Crystallographica E, 2005; COD 2204965). The relaxed volume is 7.0% smaller. In the measured cell, the relaxed fractional coordinates put every atom but H within 0.10 Å of its measured place, and every H within 0.36 Å. A measured place of H is often rough, above all where it was found with X-rays, which hardly see H and put it too near the atom that it is bonded to."], "notes_on_the_results": {"notes": ["DFT reaches this structure both by itself and after a learned potential has taken the relaxation's first steps. No distortion of lower symmetry was looked for, except any that an order of spins or orbitals brings, so the crystal may be unstable against one.", "Its volume ends 7% smaller than in the measured structure from which it began. The calculation leaves out thermal and zero-point expansion.", "The strongest bonds, judged by their lengths, form separate C₁₄H₁₄O₄ groups, and the shortest contact between those is H–H at 2.35 Å. Between atoms other than H it is O–O at 2.98 Å.", "No moments survive from a start with parallel spins.", "The band gap is direct, at Γ."]}, "run_times": {"relaxation_and_ground_state": ["The learned potential PET-MAD, first guess at the structure, which DFT may not use (64 atoms): 24 s on 4 vCPUs (Intel Xeon).", "r²SCAN+rVV10 single point, 2 runs (64 atoms, 18 k-points, spin-polarised): 9 to 24 s each on 16 vCPUs.", "r²SCAN+rVV10 relaxation, 4 runs (64 atoms): from 11 s (18 k-points, 2 steps) to 60 s (18 k-points, 17 steps) on 16 vCPUs (Intel Xeon), summing to 2.4 min.", "r²SCAN+rVV10 single point with band energies, 2 runs (64 atoms, 18 k-points): 13 s (bands at 15 k-points) and 33 s (bands at 103 k-points) on 16 vCPUs (Intel Xeon).", "Together these used 61 vCPU-minutes."]}}